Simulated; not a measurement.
{"formula": "ZnSeO3", "space_group": "Pbca", "property": "relaxed structure and ground state", "method": {"name": "optB88-vdW", "program": "VASP 6.6.1", "in_general": "The crystal is relaxed with density functional theory in VASP, a plane-wave PAW code, using optB88-vdW, a nonlocal van der Waals functional, with spin. DFT starts from a learned potential's guess (PET-MAD or PET-OMat) where that lies near the starting structure, and from the starting structure too where the guess goes far. A few collinear magnetic orders are tried wherever a moment survives, and the relaxation keeps the starting symmetry unless such an order lowers it. All this is at 0 K, for perfectly ordered crystals, without zero-point energy, spin–orbit coupling or a Hubbard U. VASP gives the energies, forces and stresses, and our own optimiser moves the atoms and the cell, with the stress corrected for the finite cutoff."}, "structure": {"cell": {"a": 6.258, "b": 12.112, "c": 7.163}, "sites": [["Zn", "8c", 0.1376, 0.095, 0.1068], ["Se", "8c", 0.1116, 0.1448, 0.5495], ["O", "8c", 0.017, 0.5911, 0.1511], ["O", "8c", 0.1532, 0.5678, 0.5403], ["O", "8c", 0.2045, 0.232, 0.9602]], "relaxed_in": "optB88-vdW", "starting_structure": "a measured one from the Crystallography Open Database", "before_relaxation": {"space_group": "Pbca", "cell": {"a": 6.225, "b": 11.976, "c": 7.188}, "sites": [["Zn", "8c", 0.1352, 0.0957, 0.1074], ["Se", "8c", 0.1118, 0.1425, 0.5445], ["O", "8c", 0.0154, 0.5932, 0.1518], ["O", "8c", 0.1602, 0.5655, 0.5311], ["O", "8c", 0.202, 0.234, 0.9657]]}}, "values": {"volume_Å3_per_atom": 13.57, "density_g_per_cm3": 4.71, "formation_energy_eV_per_atom": -1.21, "band_gap_eV": 4.0, "least_direct_gap_eV": 4.04, "magnetic_order": "none"}, "measured": ["Measured at an unlisted temperature: a = 6.225 Å, b = 11.976 Å and c = 7.188 Å (Bensch and Günter, Zeitschrift für Kristallographie 174, 291, 1986; COD 9017370). The relaxed volume is 1.3% larger. In the measured cell, the relaxed fractional coordinates put every atom within 0.09 Å of its measured place."], "notes_on_the_results": {"notes": ["Relaxed ZnSeO₃: space group Pbca, 40 atoms in the primitive cell, 13.57 Å³ per atom, 4.71 g/cm³", "Neighbours: Zn has 5 O at 1.99 to 2.19 Å. Se has 3 O (1 at 1.72, 1 at 1.74 and 1 at 1.77 Å) [SeO₃ trigonal pyramid]. O1 has 1 Se at 1.77 Å and 2 Zn at 1.99 and 2.19 Å. O2 has 1 Se at 1.74 Å and 2 Zn at 2.03 and 2.13 Å. O3 has 1 Se at 1.72 Å and 1 Zn at 2.01 Å (Se–O–Zn 117°). The shortest Zn–Zn distance is 3.26 Å.", "Formation energy: −1.210 eV per atom, from hcp Zn (space group P6_3/mmc), trigonal Se (space group P3_121) and O₂ molecules.", "Magnetism: no moments survive from a start with parallel spins.", "Band gap (optB88-vdW): 4.00 eV, indirect, from a point near k = (0.22, 0, 0.33) to a point near k = (0, 0, 0.24). At their nearest, the two edges' k-points lie 0.24 Å⁻¹ apart. The least direct gap is 4.04 eV, at a point near k = (0.25, 0, 0.33). Here k is in the reciprocal axes of the conventional cell."]}, "run_times": {"this_calculation": ["The learned potential PET-MAD, first guess at the structure, which DFT may not use (40 atoms): 11 s on 4 vCPUs (Intel Xeon).", "VASP, optB88-vdW single point, 2 runs (40 atoms): 3.7 min (12 k-points, spin-polarised, light settings) and 5.2 min (48 k-points) on 32 vCPUs (AMD EPYC).", "The learned potential PET-OMat, finite-difference Hessian to precondition DFT's relaxation (40 atoms): 18 s on 4 vCPUs (AMD EPYC).", "VASP, optB88-vdW relaxation (40 atoms, 12 k-points, 4 steps): 7.2 min on 32 vCPUs (Intel Xeon).", "VASP, optB88-vdW single point with band energies (40 atoms, 18 k-points, bands at 113 k-points): 22 min on 32 vCPUs (AMD EPYC).", "Together these used 20 vCPU-hours."]}}